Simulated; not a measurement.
{"formula": "SrIr2GeSi", "space_group": "I4mm", "property": "electric field gradients and quadrupole couplings", "method": {"name": "r²SCAN", "program": "our DFT code", "known_error": "These runs use's own PAW data, which differ from the ground state's."}, "notes": ["The gradients are for atoms at rest. Vzz is the tensor's principal value of largest size. A coupling is the size of eQVzz/h, for the isotope's tabulated quadrupole moment Q (Stone, IAEA, INDC(NDS)-0833, 2021).", "Spin–orbit coupling is left out, which can move the gradients at and beside Ir. In our tests it moved some heavy elements' by next to nothing, and Bi's in Bi₂Se₃ by over half."], "caution": "Some of these results are doubtful; see the notes after them.", "structure": {"cell": {"a": 4.16, "c": 10.642}, "sites": [["Sr", "2a", 0, 0, 0], ["Ir", "4b", 0, 0.5, 0.2458], ["Ge", "2a", 0, 0, 0.3731], ["Si", "2a", 0, 0, 0.6381]], "relaxed_in": "r²SCAN", "starting_structure": "a calculated one from the Open Quantum Materials Database"}, "values": {"sites": {"Sr": {"Vzz_1e21_V_per_m2": -5.6, "asymmetry": 0.0, "isotope": "87Sr", "quadrupole_coupling_size_MHz": 41.3, "highest_NQR_line_MHz": 6.88}, "Ir": {"Vzz_1e21_V_per_m2": -5.07, "asymmetry": 0.46, "Vzz_axis": "at right angles to c", "isotope": "191Ir", "quadrupole_coupling_size_MHz": 100.0, "highest_NQR_line_MHz": 51.7}, "Ge": {"Vzz_1e21_V_per_m2": 3.25, "asymmetry": 0.0, "isotope": "73Ge", "quadrupole_coupling_size_MHz": 15.4, "highest_NQR_line_MHz": 2.56}, "Si": {"Vzz_1e21_V_per_m2": 3.07, "asymmetry": 0.0}}}, "ground_state": {"method": "r²SCAN", "program": "our DFT code", "energy_above_hull_meV_per_atom": 0, "magnetic_order": "none"}, "repeats": [{"of": "a calculation of field gradients", "report": ["Electric field gradients at Ir, by VASP in r²SCAN, for the crystal at rest. Vzz is the tensor's principal value of largest size, in 10²¹ V/m², and η its asymmetry. C_Q is the size of eQVzz/h, for ¹⁹¹Ir, which has spin 3/2 and Q = +816 mb. Every atom is held where it was in our DFT code's calculation of the field gradients.", "Ir: Vzz = +11.0 along c and η = 0.72, so ¹⁹¹Ir has C_Q = 218 MHz and its NQR line at 118 MHz.", "Vzz at other sites: Sr −5.83, Ge +3.08, Si +2.95.", "Spin–orbit coupling is left out, which can move the gradients at and beside Ir.", "The number of sites follows from the structure, which the repeat holds, so it isn't checked.", "In our repeats of about 150 crystals, VASP's gradients of over 10²¹ V/m² at Os to Hg differed in size from those of our DFT code by a median 19%, and were the larger four times in five."]}], "notes_on_the_results": {"notes": ["By Löwdin's projections in our DFT code, Ir's d orbitals hold 8.10 electrons, and dxy + dx²−y² − (dxz + dyz)/2 − dz² is +0.10, with z along the axis of Vzz. These counts move charge from anions to cations, so they compare only between sites with like neighbours, and to about 0.03 electron. A positive imbalance makes Vzz more positive, but uneven p orbitals, which aren't counted, often outweigh it.", "The gradient at Ir is less sure than the known error says.", "At Sr, Ge and Si, a coarser mesh of k-points may change the gradient by up to a quarter, or by 0.04 × 10²¹ V/m² where it is small."]}, "run_times": {"this_property": ["Our DFT code, r²SCAN single point with electric field gradients (5 atoms, 4,608 k-points): 87 s on 4 vCPUs (Intel Xeon).", "Our DFT code, r²SCAN single point with electric field gradients on a coarser k-mesh as a check (5 atoms, 2,025 k-points): 45 s on 4 vCPUs (Intel Xeon).", "Our DFT code, r²SCAN single point (5 atoms, 972 k-points): 16 s on 4 vCPUs (AMD EPYC).", "Together these used 9.9 vCPU-minutes."]}}